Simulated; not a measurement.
{"formula": "W3Cr13", "space_group": "Amm2", "property": "electric field gradients and quadrupole couplings", "method": {"name": "r²SCAN", "program": "dft", "known_error": "In our tests on 74 crystals, none a known magnet or with a U, 83 quadrupole couplings lay typically 10% from the measured ones, but small ones can be far off, and in four salts with nearly degenerate d orbitals Fe's Mössbauer splittings were mostly 1.6 to 3 times too large."}, "notes": ["The gradients are for atoms at rest. Vzz is the tensor's principal value of largest size. A coupling is the size of eQVzz/h, for the isotope's tabulated quadrupole moment Q (Stone, IAEA, INDC(NDS)-0833, 2021). A site's number counts its element's sites in the structure's order.", "Spin–orbit coupling is left out, which can move the gradients at and beside W. In our tests it moved some heavy elements' by next to nothing, and Bi's in Bi₂Se₃ by over half.", "We haven't compared a gradient at W1 and W2 with measurement, so the known error doesn't cover it.", "The gradients are those of the magnetic state, whose order, uneven filling of the orbitals or slight distortion can give a site a gradient or an asymmetry that the structure's symmetry forbids. Where it makes a site's atoms differ, the largest is given. An NQR line leaves out the hyperfine field of that order, which would split it.", "The remaining notes are on the crystal's structure and ground state.", "r²SCAN puts the magnetic metals Cr, Fe and Co too low in energy beside many of their compounds, so one that has been made can seem unstable, most of all where that element is among its competing phases.", "The magnetic orders were compared without spin–orbit coupling, which is strong on W, and can change which is lowest.", "r²SCAN can give a metal moments that are too large, or that the real one lacks, and can choose the wrong order."], "caution": "Some of these results are doubtful; see the notes after them.", "structure": {"cell": {"a": 5.997, "b": 8.449, "c": 8.464}, "sites": [["W", "2a", 0, 0, 0], ["W", "4c", 0.2513, 0, 0.2538], ["Cr", "2a", 0, 0, 0.5034], ["Cr", "2b", 0.5, 0, 0.0002], ["Cr", "2b", 0.5, 0, 0.5048], ["Cr", "4c", 0.2518, 0, 0.7505], ["Cr", "4d", 0, 0.2483, 0.7518], ["Cr", "4e", 0.5, 0.2487, 0.7523], ["Cr", "8f", 0.2514, 0.2489, 0.5025]], "relaxed_in": "r²SCAN", "starting_structure": "a calculated one from the Alexandria database"}, "values": {"sites": {"W1": {"Vzz_1e21_V_per_m2": -3.79, "asymmetry": 0.97}, "W2": {"Vzz_1e21_V_per_m2": -9.56, "asymmetry": 0.39}, "Cr1": {"Vzz_1e21_V_per_m2": 0.88, "asymmetry": 0.79, "Vzz_axis": "along b", "isotope": "53Cr", "quadrupole_coupling_size_MHz": 3.21, "highest_NQR_line_MHz": 1.76}, "Cr2": {"Vzz_1e21_V_per_m2": -1.76, "asymmetry": 0.94, "Vzz_axis": "along a", "isotope": "53Cr", "quadrupole_coupling_size_MHz": 6.37, "highest_NQR_line_MHz": 3.63}, "Cr3": {"Vzz_1e21_V_per_m2": -0.63, "asymmetry": 0.87, "Vzz_axis": "along c", "isotope": "53Cr", "quadrupole_coupling_size_MHz": 2.29, "highest_NQR_line_MHz": 1.28}, "Cr4": {"Vzz_1e21_V_per_m2": -0.53, "asymmetry": 0.27, "Vzz_axis": "along its bonds to Cr and W", "isotope": "53Cr", "quadrupole_coupling_size_MHz": 1.91, "highest_NQR_line_MHz": 0.964}, "Cr5": {"Vzz_1e21_V_per_m2": -1.98, "asymmetry": 0.11, "Vzz_axis": "at 45° to its shortest bond (to Cr)", "isotope": "53Cr", "quadrupole_coupling_size_MHz": 7.19, "highest_NQR_line_MHz": 3.6}, "Cr6": {"Vzz_1e21_V_per_m2": -0.87, "asymmetry": 0.86, "Vzz_axis": "along b", "isotope": "53Cr", "quadrupole_coupling_size_MHz": 3.15, "highest_NQR_line_MHz": 1.76}, "Cr7": {"Vzz_1e21_V_per_m2": -1.99, "asymmetry": 0.41, "Vzz_axis": "at 44° to its shortest bond (to Cr)", "isotope": "53Cr", "quadrupole_coupling_size_MHz": 7.22, "highest_NQR_line_MHz": 3.71}}}, "ground_state": {"method": "r²SCAN", "program": "dft", "energy_above_hull_meV_per_atom": 110, "magnetic_order": "ferrimagnetic"}, "notes_on_the_results": {"notes": ["At Cr1, a coarser mesh of k-points changes the gradient by 5%.", "At Cr4, a coarser mesh of k-points changes the gradient by 11%.", "By Löwdin's projections, Cr2's d orbitals hold 5.07 electrons, and dxy + dx²−y² − (dxz + dyz)/2 − dz² is −0.03, with z along the axis of Vzz; Cr5's d orbitals hold 5.07 electrons, and dxy + dx²−y² − (dxz + dyz)/2 − dz² is −0.04, with z along the axis of Vzz; Cr7's d orbitals hold 5.05 electrons, and dxy + dx²−y² − (dxz + dyz)/2 − dz² is −0.03, with z along the axis of Vzz. These counts move charge from anions to cations, so they compare only between sites with like neighbours, and to about 0.03 electron. A positive imbalance makes Vzz more positive, but uneven p orbitals, which aren't counted, often outweigh it.", "At W1 and W2, a coarser mesh of k-points may change the gradient by up to a quarter, or by 0.04 × 10²¹ V/m² where it is small.", "Where the asymmetry is near 1, Vzz's sign and axis say little."]}, "run_times": {"this_property": ["r²SCAN single point with electric field gradients, 2 runs (16 atoms, spin-polarised): 59 s (420 k-points) and 3.7 min (864 k-points) on 16 vCPUs.", "r²SCAN single point (16 atoms, 420 k-points, spin-polarised): 2.5 min on 16 vCPUs (Intel Xeon).", "Together these used 1.9 vCPU-hours."]}}